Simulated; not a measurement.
{"formula": "MgCdTe2", "space_group": "Amm2", "property": "spontaneous polarisation and its reversal", "method": {"name": "r²SCAN+rVV10, by the Berry phase along a path from a relaxed non-polar structure, at 0 K", "program": "The DFT code, with our own scripts for that structure, the path, the branch and the barrier", "known_error": "The error of these figures isn't known, since our tests against measurement counted no such run."}, "notes": ["Of four far references that were found, DFT was given only the one that a learned potential, PET-OMat, chose after relaxing each itself. No value here is the potential's.", "References were sought only in the crystal's primitive cell. An antipolar order that needs a larger cell wasn't tried, and could lie far lower, even below the crystal.", "The search can miss a real ferroelectric, as in our tests it did NaNO₂, which reverses by turning its groups.", "The values leave out spin–orbit coupling.", "The remaining notes are on the crystal's structure and ground state.", "The gap in r²SCAN+rVV10 is typically 20 to 30% too narrow, by our tests.", "With spin–orbit coupling a gap in r²SCAN+rVV10 is usually too narrow, so it needn't be nearer the real one than the gap without."], "caution": "Some of these results are doubtful; see the notes after them.", "values": {"spontaneous_polarisation_μC_per_cm2": null, "switching_barrier_upper_bound_meV_per_atom": null, "polar_well_depth_upper_bound_meV_per_atom": null, "ideal_switching_field_upper_bound_MV_per_cm": null}, "structure": {"cell": {"a": 4.646, "b": 9.172, "c": 12.755}, "sites": [["Mg", "2a", 0, 0, 0], ["Mg", "2a", 0, 0, 0.2619], ["Cd", "4e", 0.5, 0.246, 0.5106], ["Te", "2b", 0.5, 0, 0.3804], ["Te", "2b", 0.5, 0, 0.8739], ["Te", "4d", 0, 0.2512, 0.1382]], "relaxed_in": "r²SCAN+rVV10", "starting_structure": "a calculated one from the Alexandria database"}, "ground_state": {"method": "r²SCAN+rVV10", "program": "dft", "energy_above_hull_meV_per_atom": 71, "magnetic_order": "none"}, "notes_on_the_results": {"notes": ["This run failed a check, so its figures are only in these notes, as calculated, and aren't given as values. The route that was found is so long and so high that it says little of the crystal's own polarisation.", "The polarisation came out as 37.7 μC/cm², along −c. The polarisation is the change from the reference, a non-polar structure halfway to the reversed crystal, on the one branch that the Berry phase follows over 9 points of a path from there to the crystal, which are interpolated and not relaxed. It is the charge that this route carries, and one that moves other atoms, or turns whole molecules, can give another size or the opposite sign.", "Relaxed with its symmetry held, the reference has space group Cmmm, and came out 19.6 meV per atom below the crystal.", "With its own axes and origin, it has a = 10.944 Å, b = 11.165 Å and c = 4.658 Å, with Mg at 4g (0.171, 0, 0), Cd at 4j (0, 0.3275, 0.5), Te at 4h (0.3073, 0, 0.5) and Te at 4i (0, 0.1877, 0).", "From the reference to the crystal, the crystal's sites move along the polarisation by Mg1 −0.49, Mg2 +0.53, Cd +1.56, Te1 +0.76, Te2 −0.62 and Te3 −0.07 Å, measured from the mean of the Te atoms. The largest shift in any direction is 1.70 Å, of Cd.", "Barrier to reversal: at most 165 meV per atom, which is the rise out of the reference, since that lies lower. The crystal needs only 146 meV per atom, or less, to fall into it, over a hump at 37% of the way. The points between the two are interpolated and not relaxed, and another route could be easier.", "Ideal switching field: at most 90.7 MV/cm, from the path's steepest slope of the energy against the polarisation, with the whole crystal turning over at once. Real crystals switch at far lower fields, by moving the walls between domains, if they don't break down first.", "The path has a gap at every point that was calculated, and the reference's is 2.00 eV.", "The search found only far references, which take a large shear, or a shift of over 1.2 Å for some atom or 0.56 Å as a root mean square. A real crystal may well not switch by so long a route.", "The reference lies below the crystal, so the crystal is at best metastable.", "The remaining notes are on the crystal's structure and ground state.", "Another structure of this formula, one from the Materials Project in space group R3m, lies 68 meV per atom below the crystal."]}, "run_times": {"this_property": ["The learned potential PET-OMat, screening of polarisation-switching paths (8 atoms, 4 paths): 16 s on 4 vCPUs (AMD EPYC).", "r²SCAN+rVV10 relaxation, 2 runs (8 atoms): 11 s (45 k-points, 5 steps) and 19 s (32 k-points, 12 steps) on 4 vCPUs (AMD EPYC).", "r²SCAN+rVV10 relaxation (8 atoms, 128 k-points, 5 steps): 10 s on 16 vCPUs (Intel Xeon).", "r²SCAN+rVV10 single point with band energies, 2 runs (8 atoms, 45 k-points): 5 s (bands at 4 k-points) and 9 s (bands at 56 k-points) on 4 vCPUs (AMD EPYC).", "r²SCAN+rVV10 single point with Berry-phase polarisation, 9 runs (8 atoms, 175 k-points): 11 to 14 s each on 4 vCPUs (AMD EPYC), summing to 1.9 min.", "Together these used 14 vCPU-minutes."]}}